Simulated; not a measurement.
{"formula": "Cu4O3", "space_group": "I4_1/amd", "property": "relaxed structure and ground state", "method": {"name": "revPBE+D3", "program": "dft", "in_general": "The crystal is relaxed with density functional theory in a plane-wave PAW code, using revPBE+D3, with spin. That is revPBE, a GGA functional, with the D3(BJ) correction for dispersion forces. DFT starts from a learned potential's guess (PET-MAD or PET-OMat) where that lies near the starting structure, and from the starting structure too where the guess goes far. A few collinear magnetic orders are tried wherever a moment survives, and the relaxation keeps the starting symmetry unless such an order lowers it. All this is at 0 K, for perfectly ordered crystals, without zero-point energy, spin–orbit coupling or a Hubbard U.", "caveats": ["The ground state's runs didn't search the filling of the open d or f shell, so a state of lower energy, perhaps with a gap, may have been missed."]}, "structure": {"origin_choice": 2, "cell": {"a": 5.797, "c": 9.929}, "sites": [["Cu", "8c", 0, 0, 0], ["Cu", "8d", 0, 0, 0.5], ["O", "4a", 0, 0.75, 0.125], ["O", "8e", 0, 0.25, 0.1362]], "relaxed_in": "revPBE+D3", "starting_structure": "a measured one from the Crystallography Open Database", "before_relaxation": {"space_group": "I4_1/amd", "origin_choice": 2, "cell": {"a": 5.837, "c": 9.932}, "sites": [["Cu", "8c", 0, 0, 0], ["Cu", "8d", 0, 0, 0.5], ["O", "4a", 0, 0.75, 0.125], ["O", "8e", 0, 0.25, 0.1327]]}}, "values": {"volume_Å3_per_atom": 11.92, "density_g_per_cm3": 6.01, "formation_energy_eV_per_atom": -0.275, "band_gap_eV": 0.08, "least_direct_gap_eV": 0.32, "magnetic_order": "antiferromagnetic", "net_spin_moment_μB_per_formula_unit": 0.0, "largest_atomic_spin_moment_μB": 0.43}, "measured": ["Measured at an unlisted temperature: a = 5.837 Å and c = 9.932 Å (O’Keeffe and Bovin, American Mineralogist 63, 180, 1978; COD 9000603). The relaxed volume is 1.4% smaller. In the measured cell, the relaxed fractional coordinates put every atom within 0.04 Å of its measured place."], "notes_on_the_results": {"notes": ["Relaxed Cu₄O₃: space group I4_1/amd, 14 atoms in the primitive cell, 11.92 Å³ per atom, 6.01 g/cm³", "Neighbours: Cu1 has 4 O (2 at 1.91 and 2 at 1.98 Å) and 4 Cu at 2.90 Å [CuO₄ square, angles 84 to 96°]. Cu2 has 2 O at 1.84 Å (180° apart) and 4 Cu at 2.90 Å. O1 has 4 Cu at 1.91 Å. O2 has 4 Cu (2 at 1.84 and 2 at 1.98 Å).", "Formation energy: −0.275 eV per atom, from fcc Cu (space group Fm-3m) and O₂ molecules.", "Magnetism: antiferromagnetic, with no net moment. Spins are opposed in half of the Cu1–Cu1 pairs at 2.90 Å and in 3/4 at 3.22 Å. The moments within atomic spheres, whose radii are about 0.4 of each atom's shortest bond and so grow with it, are Cu1 ±0.43; O2 ±0.12 and 0.00 μB.", "This is the lowest state found from nine collinear starts. On the structure relaxed from parallel spins, rougher runs with fewer k-points give the states these energies in meV per magnetic atom, by the share of Cu1–Cu1 pairs that are opposed: this order (half at 2.91 Å, 3/4 at 3.22 Å and half at 5.74 Å), −15.6; all at 2.91 Å, half at 3.22 Å and all at 5.74 Å, −8.0; half at 2.91 Å, 1/4 at 3.22 Å and half at 5.74 Å, −7.6; all at 2.91 Å, half at 3.22 Å and none at 5.74 Å, −5.5; parallel (0.3 μB on Cu), 0. With each relaxed and with the full k-points, this state lies 19.5 meV per magnetic atom below parallel spins. The list leaves out further states, from −2.2 up. The atoms that count as magnetic here are half of the Cu.", "This order strains the crystal by up to 0.6% and shifts atoms by up to 0.03 Å, which is averaged out in the structure above.", "Band gap (revPBE+D3): 0.08 eV, indirect. The least direct gap is 0.32 eV. That is in the zone of the magnetic cell, which is twice as large as the crystal's primitive cell and folds its bands."]}, "run_times": {"this_calculation": ["revPBE+D3 single point, 10 runs: from 5 s (14 atoms, 200 k-points, light settings) to 40 s (28 atoms, 100 k-points, spin-polarised, light settings) on 4 vCPUs (AMD EPYC), summing to 2.7 min.", "revPBE+D3 single point, 4 runs (28 atoms, spin-polarised): from 13 s (108 k-points, light settings) to 51 s (300 k-points) on 16 vCPUs, summing to 1.9 min.", "revPBE+D3 relaxation, 2 runs (spin-polarised): 15 s (14 atoms, 245 k-points, 5 steps) and 58 s (28 atoms, 128 k-points, 6 steps) on 16 vCPUs (Intel Xeon).", "revPBE+D3 single point with band energies, 3 runs (28 atoms, 300 k-points, spin-polarised): from 61 s (bands at 8 k-points) to 2.8 min (bands at 139 k-points) on 16 vCPUs (Intel Xeon), summing to 4.9 min.", "s-dftd3, D3 dispersion energies at several volumes (14 atoms): 1 s on 4 vCPUs (AMD EPYC).", "Together these used 2.3 vCPU-hours."]}}